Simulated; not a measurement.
{"formula": "Ca2Cu3O5", "space_group": "Immm", "property": "magnetic ordering temperature, exchange couplings and magnons", "method": {"name": "r²SCAN linear response, with a classical Monte Carlo", "program": "The DFT code and UppASD 6.0.2", "known_error": "On insulators it came within a fifth of the measured ordering temperature for 10 of 16 in our first test, but within a quarter for only 3 of 11 in a second, where it gave 0.5 to 5 times the measured one."}, "notes": ["The spins are turned slightly, with all the electrons free to relax, and the energy is mapped on E = −Σ J e·e over pairs of unit vectors, so a positive J favours parallel spins.", "The magnons are from linear spin-wave theory without anisotropy.", "The response is on a k-mesh of 162 points, with 212 empty bands and a smearing of 0.05 eV.", "The response leaves out the U with which the crystal was relaxed.", "The Curie–Weiss temperature is much rougher than an ordering temperature, and can have the wrong sign where couplings compete.", "A coupling's neighbours are the number of such pairs that an atom of its first site has, on average.", "On Cu, r²SCAN's magnons are probably too high, as Sr₂CuO₂Cl₂'s are by over half.", "An element's sites are numbered as they come in the structure.", "The remaining notes are on the crystal's structure and ground state.", "In our tests on ten oxides and oxychlorides of divalent Cu, the gap in r²SCAN with a U missed measured ones by 0.4 eV on average, and was from 1.0 too narrow to 0.4 too wide.", "r²SCAN+U can choose the wrong magnetic order, or give one to a crystal that really has none."], "caution": "Some of these results are doubtful; see the notes after them.", "structure": {"cell": {"a": 3.151, "b": 3.86, "c": 18.509}, "sites": [["Ca", "4i", 0, 0, 0.3966], ["Cu", "2a", 0, 0, 0], ["Cu", "4i", 0, 0, 0.2094], ["O", "2d", 0.5, 0, 0.5], ["O", "4i", 0, 0, 0.1035], ["O", "4j", 0.5, 0, 0.2902]], "relaxed_in": "r²SCAN+U (U = 3 eV on Cu)", "starting_structure": "a calculated one from the Open Quantum Materials Database"}, "values": {"neel_temperature_K": 168, "mean_field_temperature_K": 432, "curie_weiss_temperature_K": -261, "model_keeps_the_order": true, "magnon_bandwidth_meV": 485, "fastest_magnon_speed_km_per_s": 170, "slowest_magnon_speed_km_per_s": 16, "mean_spins_with_what_they_induce_μB": {"Cu1": 0.56, "Cu2": 0.68}, "chief_couplings": [{"pair": "Cu2–Cu2", "distance_Å": 2.91, "neighbours": 4, "spins": "half opposed", "J_meV": 1.2}, {"pair": "Cu2–Cu2", "distance_Å": 3.15, "neighbours": 2, "spins": "opposed", "J_meV": -0.45}, {"pair": "Cu2–Cu2", "distance_Å": 3.86, "neighbours": 2, "spins": "opposed", "J_meV": -33.9}, {"pair": "Cu1–Cu1", "distance_Å": 3.15, "neighbours": 2, "spins": "opposed", "J_meV": -1.0}, {"pair": "Cu1–Cu1", "distance_Å": 3.86, "neighbours": 2, "spins": "opposed", "J_meV": -21.5}, {"pair": "Cu1–Cu1", "distance_Å": 7.72, "neighbours": 2, "spins": "parallel", "J_meV": -3.7}, {"pair": "Cu1–Cu2", "distance_Å": 3.88, "neighbours": 2, "spins": "opposed", "J_meV": -15.7}, {"pair": "Cu1–Cu2", "distance_Å": 5.47, "neighbours": 4, "spins": "parallel", "J_meV": 9.0}, {"pair": "Cu1–Cu2", "distance_Å": 8.64, "neighbours": 4, "spins": "opposed", "J_meV": -3.1}]}, "ground_state": {"method": "r²SCAN+U", "program": "dft", "energy_above_hull_meV_per_atom": 52, "magnetic_order": "antiferromagnetic"}, "notes_on_the_results": {"notes": ["In this calculation it is an insulator.", "All of one atom's couplings add up to: Cu1 +119, Cu2 +108 meV. In such a sum each counts as positive where it favours this order. The model fades them out between 7 and 14 Å, and each sum is of the faded ones, though the chief couplings are given whole. In the model, parallel spins lie 89 meV per spin above this order, with the structure held.", "This order isn't quite stable in the model, but cooling it in UppASD finds nothing that is lower by a thousandth of its energy.", "In one direction its order has next to no stiffness, since its layers or chains are hardly coupled or since couplings cancel, and a lone layer or chain of such spins never quite orders. So the Monte Carlo's figure is only an estimate: the temperature at which the order spreads across the finite sample that was simulated, or across one of its layers. Whether and where the real crystal orders would depend on its anisotropy and on quantum fluctuations, which are left out.", "With the same couplings, quantum spins that all had one S would have mean-field and Curie–Weiss temperatures (S + 1)/S times as large as these classical ones. But the model's moments differ in size, and if the real spins do too, no such factor holds.", "The remaining notes are on the crystal's structure and ground state.", "Another structure of this formula, one built by analogy in space group Cmmm, lies 22 meV per atom below the crystal."]}, "run_times": {"this_property": ["r²SCAN single point (20 atoms, 72 k-points, spin-polarised, light settings): 16 s on 16 vCPUs (AMD EPYC).", "r²SCAN single point with exchange couplings (20 atoms, 162 k-points, spin-polarised): 17 min on 16 vCPUs (AMD EPYC).", "UppASD, classical Heisenberg Monte Carlo temperature scan with the model's ground state and spin waves (6 spins and 918 couplings per cell, supercells of some thousands of spins): 31 s on 16 vCPUs (Intel Xeon).", "Together these used 4.8 vCPU-hours."]}}